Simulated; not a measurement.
{"formula": "HfOS", "space_group": "P2_13", "property": "point defect", "of": {"defect": "F on S's site"}, "method": {"name": "HSE06 supercell at one k-point, with the atoms held where r²SCAN left them after a search in PBEsol, and corrected for its size", "program": "VASP 6.6.1, with our DFT code for the band gap and the permittivities, and pydefect 0.10.1 for the correction", "known_error": "Twenty donors' levels were 0.13 eV from measured ones on average, but the eight deeper than 0.1 eV were 0.3 off and the worst 1.2."}, "notes": ["Charges from +1 to −1 were calculated, in a supercell of 48 atoms whose images lie 9.8 Å apart. There, at one mean-value k-point, away from Γ, VASP relaxed eight defect structures with PBEsol, and then, with r²SCAN, the best at each charge that the defect held. A relaxation stops, often at its first step in the second functional, once it is predicted to gain under 4 meV more in the first or 8 meV in the second, and that gain is counted. One that runs out of steps may have up to 50 meV left. The size correction (after Kumagai and Oba) uses a static permittivity of 15.4.", "Only the nearest neighbours are listed, so longer bonds may be left out.", "The remaining notes are on the crystal's structure and ground state.", "The gap in r²SCAN is typically 20 to 30% too narrow, by our tests.", "With spin–orbit coupling a gap in r²SCAN is usually too narrow, so it needn't be nearer the real one than the gap without."], "caution": "Some of these results are doubtful; see the notes after them.", "values": {"host_band_gap_eV": 4.01, "stable_charges": [1, 0], "transition_levels": [{"charges": "+1/0", "above_valence_band_eV": 3.96, "below_conduction_band_eV": 0.06, "kind": "shallow donor"}]}, "structure": {"cell": {"a": 5.681}, "sites": [["Hf", "4a", 0.32, 0.32, 0.32], ["O", "4a", 0.9048, 0.9048, 0.9048], ["S", "4a", 0.5812, 0.5812, 0.5812]], "relaxed_in": "r²SCAN", "starting_structure": "a calculated one from the Materials Project"}, "ground_state": {"method": "r²SCAN", "program": "our DFT code", "energy_above_hull_meV_per_atom": 0, "magnetic_order": "none"}, "notes_on_the_results": {"notes": ["VASP then ran HSE06 on two of the defect's structures and on the perfect cell, with the atoms held. Those are the states that were stable in r²SCAN or might become so, and the hybrid hasn't tested any other charge. The valence-band top is the perfect cell's highest level, moved by r²SCAN's step from its k-point to the true top, and the gap of 4.0 eV is HSE06's by our DFT code. These values leave out spin–orbit coupling, which narrows the ground state's gap by 0.11 eV.", "As the Fermi level rises through the gap, the defect's charge goes from +1 to 0. (+1/0) is shallow: no deeper state of its electron was found, and a hydrogen-like model with a calculated band mass of 0.96 free-electron masses binds it by roughly 0.055 eV. No negative state was found to be stable in the gap.", "Counting from the valence-band top, the study from r²SCAN's energies, in the same gap, has (+1/0) shallow, about 0.055 eV from the conduction-band bottom by a hydrogen-like model.", "At a charge of +1, it has 4 Hf at 2.13 to 2.83 Å and 6 O at 2.59 to 3.19 Å, where S had 4 Hf at 2.57 to 2.71 Å and 6 O at 2.94 to 3.09 Å, and lies 0.4 Å off the site.", "In HSE06 some of the charge is in a band at a charge of 0, so that state is left out.", "At a charge of −1 the extra electrons spread widely from each of the search's usual starting structures that settled in PBEsol, whose conduction band lies too low. So four distorted starting structures were relaxed again at a k-point where that band lies 0.42 eV higher. None gave a settled structure with those electrons localised in the gap. A DX centre isn't ruled out.", "These further numbers aren't settled. A state at a charge of 0 isn't counted, since some of the charge is in a band. If it is counted, then by HSE06's own states, at +1 and 0, (+1/0) lies 0.26 eV below the conduction-band bottom. The energy of so spread an electron depends on the cell. At its one k-point, the perfect crystal's lowest empty level lies 0.15 eV above the conduction-band bottom, and the electron gains up to 0.18 eV by exchange with itself.", "A shallow level's depth isn't the hybrid's own, since the model takes its mass and permittivity from the study in r²SCAN. HSE06 often makes so wide a gap too narrow, by a few tenths of an eV or, in the widest, by over 2 eV, so levels may lie further from one edge or both than is given, and one just inside the true gap may be missed.", "The remaining notes are on the crystal's structure and ground state.", "Learned potentials relaxed some other structures of this formula and put them higher, and DFT didn't calculate them, so one may still be lower."]}, "run_times": {"this_property": ["Our DFT code, r²SCAN single point (12 atoms, 54 k-points): 14 s on 4 vCPUs (Intel Xeon).", "Our DFT code, HSE06 single point with band energies (12 atoms, 32 k-points, bands at 2 k-points): 25 s on 16 vCPUs (AMD EPYC).", "Our DFT code, r²SCAN single point with band energies (12 atoms, 5×5×5 k-mesh, bands at 4 k-points): 9 s on 4 vCPUs (AMD EPYC).", "Our DFT code, r²SCAN DFPT Γ-point phonons, permittivity and Born charges with their ground state (12 atoms, 54 k-points, further k-points of its own for the field's response): 19 s on 16 vCPUs (AMD EPYC).", "pydefect, finite-size charge corrections, 10 runs: 2 to 4 s each on 4 vCPUs, summing to 28 s.", "Its runs, timed or not, include those on the perfect crystal, and the semilocal search for the defect's structures."]}}